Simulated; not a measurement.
{"formula": "CaLa2Zn8", "space_group": "Immm", "property": "plasma frequency and Fermi velocity", "method": {"name": "r²SCAN", "program": "The DFT code and BoltzTraP2 26.3.1", "known_error": "In our tests on 28 metals, its plasma frequencies missed the measured ones by 13% in the median and were mostly too high, most of all in the magnets Fe and FeSn, at 1.7 and 2.6 times the measured."}, "notes": ["BoltzTraP2 interpolated the bands from 2921 irreducible k-points. The sums over the Fermi surface are at 300 K, without spin–orbit coupling. The plasma frequency is Drude's, unscreened. All electrons are taken to have one mean free path λ, which isn't calculated. Correlations that make electrons heavier are left out."], "structure": {"cell": {"a": 4.509, "b": 6.897, "c": 14.805}, "sites": [["Ca", "2a", 0, 0, 0], ["La", "4j", 0.5, 0, 0.3563], ["Zn", "4h", 0, 0.1803, 0.5], ["Zn", "4i", 0, 0, 0.2105], ["Zn", "8l", 0, 0.3185, 0.3412]], "relaxed_in": "r²SCAN", "starting_structure": "a calculated one from the Alexandria database"}, "values": {"plasma_frequency_eV": 2.86, "rms_fermi_velocity_1e5_m_per_s": 3.41, "resistivity_times_mean_free_path_1e-16_ohm_m2": 22.2, "lowest_plasma_frequency_eV": 2.52, "highest_plasma_frequency_eV": 3.14, "resistivity_times_mean_free_path_along_best_axis_1e-16_ohm_m2": 18.6, "resistivity_times_mean_free_path_along_worst_axis_1e-16_ohm_m2": 28.6}, "ground_state": {"method": "r²SCAN", "program": "dft", "energy_above_hull_meV_per_atom": 40, "magnetic_order": "none"}, "notes_on_the_results": {"notes": ["The plasma frequency is 3.14 eV along c, 2.90 along a and 2.52 along b, with a root mean square of 2.86. On their own k-mesh, these sums have 0.57 states per eV and atom at the Fermi level.", "The resistivity times λ is 18.6 × 10⁻¹⁶ Ω m² along c, 21.7 along a and 28.6 along b, with a harmonic mean of 22.2."]}, "run_times": {"this_property": ["r²SCAN single point with band energies, 10 runs (11 atoms, 192 k-points): from 8 s (bands at 65 k-points) to 55 s (bands at 1,460 k-points) on 16 vCPUs (AMD EPYC), summing to 4.5 min.", "BoltzTraP2, band interpolation and Boltzmann transport, 5 runs (11 atoms, 7 bands): from 3 s (65 irreducible k-points) to 41 s (2,921 irreducible k-points) on 4 vCPUs, summing to 65 s.", "Together these used 76 vCPU-minutes."]}}